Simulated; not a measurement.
{"step": "AlH3(N(CH3)3)* → AlH3* + N(CH3)3*", "face": "γ-TiAl(110)", "about": "Part of a network of reactions for the thermal atomic layer deposition of TiAl on itself. The slab was cut from the crystal at rev-vdW-DF2's lattice (a = 2.808, c = 4.064 Å), and is 8.4 Å thick, with its lowest 57% of atoms held and Al outermost. Its indices are those of the usual four-atom cell, whose a is √2 times that one. In rev-vdW-DF2 it had the lowest surface energy, by only 1 to 3%, of 8 endings of 5 low-index faces that aren't polar, each in its smallest cell, at chemical potentials midway between those of the film's equilibria with its two neighbouring solids. In rev-vdW-DF2's tests of this slab with Cl, CO and an adatom, a finer k-mesh than the energies' moved an energy of adsorption by up to 0.02 eV (1.3%), a wider cell (where the site was the same) by 0.02 eV (1.4%), and more held layers by 0.09 eV (6.0%), where the percentages are of those energies' mean size. The film is taken to be this form of the crystal, though it may grow in another, or be amorphous. The clean slab has no moment in rev-vdW-DF2, but r²SCAN+rVV10 has a magnetic state that is 5 meV an atom lower, which isn't used.", "method": "Plane-wave PAW DFT in our DFT code. rev-vdW-DF2 made the structures and vibrations, from starts that learned potentials proposed, and r²SCAN+rVV10, optB88-vdW and RPBE are single points on those structures. optB88-vdW is close kin to rev-vdW-DF2, so their agreement shows little, and RPBE has no dispersion, so it binds large fragments too weakly. A star marks what is adsorbed. Each fragment is alone in its cell on a clean face, where a film that grows is crowded and rough. Energies are electronic, with no zero-point energy unless they say so. The slab is Al48Ti36, with its lowest 48 atoms held, in a cell of 1.37 nm² by 27.5 Å, with a dipole correction. Its k-mesh is 2×2 shifted for structures and 3×3 for energies, which are extrapolated from a Gaussian smearing of 0.2 eV. Each energy had a search for lower electronic states. rev-vdW-DF2's also tested for a magnet, and the other methods have spin only where it found one. Wavenumbers are with the slab held still, so by the reduced mass the stretch of a bond to one of its atoms is too low, by up to about half where that atom is much the lighter. Reactants and products are each at their lowest found, and apart, from runs that aren't among those timed here. For a metal complex that any cycle doses, a whole silane, H2, O2, O3 and N2O, that is only among the forms in which it lands from the gas. Free molecules and solids were relaxed in rev-vdW-DF2 too, in cells and meshes of their own, and each method has one cutoff for them and the slab. Atoms count as bonded within 1.22 times the sum of their covalent radii plus 0.1 Å, and hollows of different stacking aren't told apart.", "search": "The learned potential PET-MAD began 18 scans and 40 guesses with the bonds half made, and refined the lowest, which it also tried at 24 other places. Another learned potential climbed from 32 copies of the lowest tops. DFT tried 3 of the lowest paths, and a lower one may exist. Moves between sites and conformers are taken to be faster than the step. One calculator jumped between all these structures, which is the likely cause of any warning on its trajectory's energy.", "known_errors": ["Against 15 barriers of small molecules on Ru, Rh, Ir and NiAl, derived from measurements (three are those of functionals that match molecular beams, one of them RPBE), the mean absolute error was 0.41 eV (46% of the mean size) in rev-vdW-DF2, 0.50 (55%) in r²SCAN+rVV10, 0.35 (39%) in optB88-vdW and 0.16 (18%) in RPBE. On average rev-vdW-DF2 put the 7 from the gas 0.56 eV (77%) too low, the 5 splittings on the surface 0.29 eV (31%) too low and the 3 recombinations 0.28 eV (22%) too high. In rev-vdW-DF2, 29 differences between them of over 0.2 eV (0.87 on average) were 58% off, and 86% had the right sign. So rev-vdW-DF2 missed our pass mark (0.2 eV and 25%, with differences under 50% off and 85% right in sign). RPBE met it. Trends between faces are barely tested. No measured case had a halogen, a precursor or a large ligand, or was on Mo or a silicide.", "In all 26 whole reactions that were checked against tabulated enthalpies (of metal halides, carbonyls and RuO₄), all four methods put the way from the gaseous precursor to the film too far uphill, by a mean 1.6 to 1.9 eV a molecule (47% to 57% of the mean size). Their spread doesn't show this error, and how it's shared among the steps is unknown.", "A random 162 steps were searched again on PET-MAD alone, about three times as hard and from another seed. In rev-vdW-DF2 its top was over 0.1 eV lower (about 14% of a typical barrier) in 24, and that much higher in 11. Only 10 of the lower ones were converged saddles that lead to the products, and those were at most 0.5 eV lower.", "As a test of the program alone, VASP made r²SCAN+rVV10 single points on the same structures for 1099 steps of smaller fragments without spin. Its barriers differed from our DFT code's by a mean 0.004 eV (0.6% of their mean size), and by at most 0.03."], "outcome": "The top is a saddle that was converged on DFT's forces, with a negative curvature along its mode. DFT relaxations from its two sides gave the structures before and after it. Those could stop at 0.05 eV/Å, so either may be a shelf and no true minimum.", "top_above_the_reactants_eV": {"rev-vdW-DF2": 1.01, "r²SCAN+rVV10": 1.14, "optB88-vdW": 0.97, "RPBE": 0.82, "range": "0.32 eV, 32% of their mean size (0.17 eV without RPBE)"}, "top_above_the_free_molecule_eV": {"rev-vdW-DF2": -0.89, "r²SCAN+rVV10": -1.02, "optB88-vdW": -0.85, "RPBE": -0.22, "range": "0.80 eV, 107% of their mean size (0.17 eV without RPBE)", "signs": "agree"}, "reaction_energy_eV": {"rev-vdW-DF2": 0.22, "r²SCAN+rVV10": 0.3, "optB88-vdW": 0.22, "RPBE": 0.23, "range": "0.08 eV, 33% of their mean size (0.08 eV without RPBE)", "signs": "agree"}, "rates": {"about": "By transition-state theory, at kT/h over the highest in free energy of the top and the two sides, with no tunnelling, diffusion or count of equivalent paths. Where two fragments meet, a constant is per site, and is to be multiplied by both coverages. The adsorbate's atoms vibrate harmonically on a rigid slab, with imaginary modes and those under 50 cm⁻¹ raised to that, which understates the entropy of what is loosely bound.", "°C": [200, 300, 400], "forward": {"rev-vdW-DF2_zero_point_change_to_the_top_eV": -0.08, "rev-vdW-DF2_prefactor_over_the_top_at_300_°C_per_s": "5.6e+12", "log10_rate_constant_per_s": {"rev-vdW-DF2": [2.7, 4.5, 5.8], "r²SCAN+rVV10": [1.4, 3.4, 4.8], "optB88-vdW": [3.2, 4.9, 6.1], "RPBE": [4.8, 6.3, 7.3], "range": [3.4, 2.9, 2.5], "range_without_RPBE": [1.8, 1.5, 1.3]}}, "backward": {"rev-vdW-DF2_zero_point_change_to_the_top_eV": -0.02, "rev-vdW-DF2_prefactor_over_the_top_at_300_°C_per_s": "2.2e+12", "log10_rate_constant_per_s": {"rev-vdW-DF2": [4.2, 5.6, 6.6], "r²SCAN+rVV10": [3.7, 5.2, 6.2], "optB88-vdW": [4.6, 5.9, 6.9], "RPBE": [6.3, 7.4, 8.1], "range": [2.6, 2.2, 1.9], "range_without_RPBE": [0.9, 0.7, 0.7]}}, "from_the_gas": {"about": "Of an ideal gas that is trapped at every collision, and then either leaves or takes this step, on 15 sites a nm².", "collisions_per_site_and_s_at_10_Pa": [8600.0, 7800.0, 7200.0], "log10_chance_per_collision": {"rev-vdW-DF2": [0.0, 0.0, 0.0], "r²SCAN+rVV10": [0.0, 0.0, 0.0], "optB88-vdW": [0.0, 0.0, 0.0], "RPBE": [-2.5, -2.9, -3.1], "range": [2.5, 2.9, 3.1], "range_without_RPBE": [0.0, 0.0, 0.0]}}}, "in_rev-vdW-DF2": {"apart": {"AlH3(N(CH3)3)*": "Al to 4 Al and 1 Ti; H to 1 Al and 2 Ti; H to 1 Al (×2)", "AlH3*": "Al to 2 Al and 2 Ti; H to 1 Al; H to 1 Al and 1 Ti", "N(CH3)3*": "N to 1 Al"}, "along_the_path": {"before": {"eV_against_the_top_on_the_structures_mesh": -0.6, "parting_Al1–N6_Å": 2.13, "bonded": "Al to 4 Al and 1 Ti; H to 1 Al (×3)"}, "top": {"eV_against_the_top_on_the_structures_mesh": 0.0, "parting_Al1–N6_Å": 3.24, "bonded": "Al to 4 Al and 1 Ti; H to 1 Al (×3)"}, "after": {"eV_against_the_top_on_the_structures_mesh": -0.38, "parting_Al1–N6_Å": 3.77, "bonded": "Al to 3 Al and 1 Ti; N to 1 Al; H to 1 Al (×2)"}}, "at_the_top": {"bonds_to_the_slab_Å": {"Al1–Al(s)": [2.59, 2.68, 2.71, 2.94], "Al1–Ti(s)": [2.68], "H15–Al(s)": [1.9], "H16–Al(s)": [1.8], "H17–Al(s)": [1.9]}, "own_bonds_Å": {"C2–N6": 1.47, "N6–C7": 1.47, "N6–C11": 1.46, "Al1–H15": 1.75, "Al1–H16": 1.75, "Al1–H17": 1.73}, "bader_charge_e": -1.28, "bader_charges_e": {"Al1": 1.25, "C2": 0.3, "N6": -0.98, "C7": 0.31, "C11": 0.32}, "work_function_eV": {"clean": 4.29, "with_it": 3.87}, "d_band_centre_of_the_bonded_atoms_when_clean_eV": 1.13, "largest_move_of_a_slab_atom_Å": 0.18, "wavenumbers_cm-1": "33i 50 64 82 127 150 195 233 257 261 292 321 412 417 419 562 599 617 712 811 821 1005 1011 1030 1078 1082 1127 1175 1236 1245 1248 1286 1302 1385 1389 1417 1423 1425 1427 1444 1448 1457 2848 2850 2859 2950 2969 2970 3010 3013 3027", "structure_Å": "Al1 0.00 0.00 1.28; C2 3.35 -2.13 3.17; H3 3.88 -1.19 2.97; H4 3.66 -2.87 2.42; H5 3.63 -2.49 4.18; N6 1.90 -1.90 3.09; C7 1.50 -0.92 4.11; H8 1.76 -1.29 5.13; H9 2.02 0.03 3.94; H10 0.42 -0.75 4.07; C11 1.17 -3.15 3.30; H12 0.09 -2.98 3.19; H13 1.48 -3.89 2.55; H14 1.37 -3.57 4.31; H15 -1.05 -1.28 1.86; H16 -1.25 1.11 1.79; H17 1.34 0.93 1.88; Ti(s) 0.13 -0.21 -1.39; Al(s) 2.10 -1.63 0.04; Al(s) -1.85 -1.63 0.17; Al(s) 2.13 1.19 0.17; Al(s) -1.95 1.26 0.13"}}, "run_times": ["a search for a fragment's poses with the learned potential PET-MAD (101 atoms): 606 s on 16 vCPUs (AMD EPYC).", "a search for a step's saddles with the learned potential PET-MAD (101 atoms): 1,357 s on 16 vCPUs (AMD EPYC).", "rev-vdW-DF2 search for a saddle and its ends in our DFT code, with the learned potential PET-MAD choosing the steps, 2 runs (101 atoms): 362 to 541 s each on 16 vCPUs (AMD EPYC).", "rev-vdW-DF2 relaxation of a slab in our DFT code (84 atoms): 24 s on 16 vCPUs (AMD EPYC).", "rev-vdW-DF2 single point on a slab in our DFT code, with a search for lower electronic states, 3 runs (84 to 101 atoms): 22 to 315 s each on 16 vCPUs (AMD EPYC).", "r²SCAN+rVV10 single point on a slab in our DFT code, with a search for lower electronic states, 2 runs (84 to 101 atoms): 122 to 135 s each on 16 vCPUs (AMD EPYC).", "optB88-vdW single point on a slab in our DFT code, with a search for lower electronic states, 2 runs (84 to 101 atoms): 37 to 48 s each on 16 vCPUs (AMD EPYC).", "RPBE single point on a slab in our DFT code, with a search for lower electronic states, 2 runs (84 to 101 atoms): 27 to 32 s each on 16 vCPUs (AMD EPYC).", "searches for saddles and their ends with a learned potential, and not DFT (101 atoms): 24 s on one shared H100.", "rev-vdW-DF2 force constants of an adsorbate by finite differences in our DFT code, 3 runs (101 atoms): 368 to 503 s each on 16 vCPUs (AMD EPYC)."]}